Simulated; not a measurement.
{"formula": "PtSi", "space_group": "I4/mcm", "property": "electron–phonon coupling and superconductivity", "method": {"name": "Harmonic phonons and their coupling to the electrons by linear response in PBEsol, with spin–orbit coupling, and then the isotropic Eliashberg equations, with an assumed μ* of 0.13, the conventional value (arXiv:cond-mat/9604124), which we take at the phonons' root mean square energy", "program": "dft", "known_error": "In our tests on 11 heavy superconductors it gave 0.4 to 3.4 times the measured transition temperatures, and typically 0.8 times."}, "notes": ["The mesh of phonons stands for a supercell 14 Å wide. The electrons' smearing of 0.4 eV, with which the phonons were calculated, can hide a weak charge-density wave. For the sums over the Fermi surface, the phonons and their coupling were interpolated onto a much denser mesh.", "A transition temperature of zero means that none was found down to 0.1 K.", "It's in PBEsol since we don't run r²SCAN's linear response with spin–orbit coupling."], "caution": "Some of these results are doubtful; see the notes after them.", "structure": {"cell": {"a": 8.234, "c": 4.628}, "sites": [["Pt", "8h", 0.1756, 0.6756, 0], ["Si", "8h", 0.3866, 0.8866, 0]], "relaxed_in": "r²SCAN", "starting_structure": "a calculated one from the Alexandria database"}, "values": {"electron_phonon_coupling_lambda": 0.19, "lambda_by_the_element_that_moves": {"Pt": 0.13, "Si": 0.06}, "three_lowest_branches_share_of_lambda_percent": 36, "most_strongly_coupled_share_of_the_zone_that_gives_half_of_lambda_percent": 33, "superconducting_temperature_K": 0.0, "superconducting_temperature_at_other_mu_star_K": {"0.10": 0, "0.16": 0}, "superconducting_temperature_anisotropic_K": 0.0, "sommerfeld_coefficient_with_phonon_enhancement_mJ_per_K2_per_mol_of_formula_units": 0.87, "states_of_both_spins_at_fermi_level_per_eV_per_atom": 0.16, "plasma_energy_eV": 2.8, "root_mean_square_fermi_speed_1e6_m_per_s": 0.62, "coupling_weighted_logarithmic_mean_phonon_energy_meV": 13, "coupling_weighted_root_mean_square_phonon_energy_meV": 25, "lambda_times_mean_square_phonon_energy_meV2": 120, "phonon_energy_below_which_half_of_lambda_lies_meV": 11, "highest_phonon_energy_meV": 57}, "measured": ["Measured on PtSi (Pnma): plasma energy 3.69 eV (film, IR ellipsometry).", "Measured on PtSi (B31, Pnma): superconducting temperature 0.88 K."], "ground_state": {"method": "r²SCAN", "program": "dft", "energy_above_hull_meV_per_atom": 88, "magnetic_order": "none"}, "notes_on_the_results": {"notes": ["The values aren't for the structure given, but for the one to which it relaxes again in PBEsol without spin–orbit coupling, where its volume is 0.7% smaller.", "With an eighth of the points on the mesh for the Fermi surface, λ comes out within 1%. The full mesh's density of states is within 3% of the converged one. The phonons' own mesh wasn't refined. The phonons were calculated directly at none of the wavevectors that would double the primitive cell, so an instability there could be missed.", "The remaining notes are on the crystal's structure and ground state.", "The crystal lies 88 meV per atom above another structure of this formula, a measured one (COD 2106969) in space group Pnma."]}, "run_times": {"this_property": ["PBEsol single point, 2 runs (8 atoms): 7 s (81 k-points) and 15 s (648 k-points) on 4 vCPUs (Intel Xeon).", "PBEsol relaxation (8 atoms, 256 k-points, 6 steps): 15 s on 4 vCPUs (Intel Xeon).", "PBEsol+SOC DFPT electron–phonon coupling with its ground state, Boltzmann resistivity and Eliashberg equations (8 atoms, 6×6×6 k-mesh, 3×3×3 q-mesh, 18×18×18 fine k- and q-mesh): 28 min on 60 vCPUs (Intel Xeon).", "Together these used 28 vCPU-hours."]}}